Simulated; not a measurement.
{"material": "amorphous Si₀.₆Al₀.₄O₁.₅₄N₀.₁₇ on GaN", "family": "amorphous insulators on GaN and silicon carbide", "design": {"channel": "GaN", "host": "Si", "guest": "Al", "share": 0.4, "nitrogen": 0.1}, "what": "one periodic stack of amorphous Si₀.₆Al₀.₄O₁.₅₄N₀.₁₇ and GaN(0001), with two interfaces", "formula": "Al19Ga120H18N129O80Si28", "method": "Quenched from the melt with the learned potential PET-MAD, and partly relaxed in r²SCAN with the channel's inner planes held. The barriers use this stack's line-up, HSE06 edges for the channel, and dielectric-dependent PBE0 edges for the vibrating glass. The channel is two mirrored halves, whose backs are capped with hydrogen and face each other across a gap.", "check_against_measurements": {"summary": "Barriers for holes were compared with 18 photoemission values from three groups, mostly of simple oxides on GaN. A change of insulator within one group's values was 0.63 eV off, against 1.03 eV for predicting no change, but among the metal oxides alone it was hardly better than predicting no change. Barriers for electrons failed the same check (1.6 eV off, no better than no change), and oxynitrides, the interface's own dipole and the other properties are unchecked.", "properties": {"barrier for holes": {"bar": "missed, with an error in a change of 0.63 eV, where 0.5 was allowed and predicting no change gives 1.03", "least_change_taken_as_resolved": "0.65 eV"}}, "failed": {"barrier for electrons": "an error in a change of 1.63 eV, against a bar of 0.50 and 1.60 for predicting no change"}}, "known_limit": "Against 12 measured cases on GaN and SiC, ten of this method's conduction edges were within about 0.8 eV, as often high as low. MgO's was about 3 eV too low, and that of an oxide of Al and Ti 1.5 eV too high. So a change in the barrier for electrons between insulators was no better than predicting none.", "caveats": ["By our own rule, a cell is partly crystallised if its cations' strongest Bragg peak is over half a perfect crystal's. Glassy ones have 0.15 to 0.4 of it, and some lie between.", "The hybrid's gaps of these glasses can miss those of real films by about 2 eV either way. Silica's is 9.9 eV against a measured 8.9 (Afanas'ev and Stesmans, 2000), and MgO's barriers on GaN are 2.3 eV for holes and 0.1 for electrons, against a measured 1.2 and 2.8 (Supardan and colleagues, 2019)."], "against_photoemission": "This very pair wasn't compared. In the check's SiO₂ on GaN, the barrier for holes is within 0.1 eV of the median of 2 series of measurements (whose values span 1.2 eV). Nitrogen moves the valence edge, and this design may miss by another amount.", "quench_ps": 14.1, "partly_crystallised": false, "strongest_bragg_peak_of_the_cations": 0.254, "barriers_ev": {"electrons": 3.723, "holes": 0.98}, "r2scan_gap_at_one_k_point_ev": 1.222, "largest_force_left_ev_angstrom": 0.063, "structure_from_learned_potential": {"lattice_angstrom": [[9.567, 5.524, 0.0], [-9.567, 5.524, 0.0], [0.0, 0.0, 46.726]], "sites_fractional": [["Ga", 0.0075, 0.5193, 0.6008], ["Ga", 0.1663, 0.8403, 0.6054], ["Ga", 0.0138, 0.997, 0.5999], ["Ga", 0.1591, 0.339, 0.6005], ["Ga", 0.3371, 0.6709, 0.5982], ["Ga", 0.3327, 0.1726, 0.597], ["Ga", 0.499, 0.4981, 0.5963], ["Ga", 0.6692, 0.8294, 0.5987], ["Ga", 0.4845, 0.9938, 0.598], ["Ga", 0.6638, 0.334, 0.6004], ["Ga", 0.8346, 0.6706, 0.6013], ["Ga", 0.8287, 0.1661, 0.6007], ["N", 0.1758, 0.6749, 0.5862], ["N", 0.3259, 0.0047, 0.5849], ["N", 0.1652, 0.1762, 0.5865], ["N", 0.3329, 0.5022, 0.5866], ["N", 0.506, 0.8357, 0.5863], ["N", 0.501, 0.3357, 0.5845], ["N", 0.668, 0.6628, 0.5854], ["N", 0.84, 0.9993, 0.5888], ["N", 0.6576, 0.1631, 0.5874], ["N", 0.8327, 0.5018, 0.5884], ["N", 0.9971, 0.8257, 0.5854], ["N", 0.9919, 0.3398, 0.5873], ["Ga", 0.1673, 0.6683, 0.5448], ["Ga", 0.331, 0.9993, 0.5442], ["Ga", 0.166, 0.1679, 0.5446], ["Ga", 0.3326, 0.5, 0.5443], ["Ga", 0.5009, 0.8336, 0.5442], ["Ga", 0.5004, 0.3331, 0.5435], ["Ga", 0.6683, 0.6663, 0.5439], ["Ga", 0.8352, 0.0003, 0.5455], ["Ga", 0.6654, 0.1665, 0.5451], ["Ga", 0.8336, 0.5007, 0.5455], ["Ga", 0.0003, 0.8319, 0.5447], ["Ga", 0.9987, 0.3347, 0.5453], ["N", 0.0, 0.5, 0.5312], ["N", 0.1667, 0.8333, 0.5312], ["N", 0.0, 0.0, 0.5312], ["N", 0.1667, 0.3333, 0.5312], ["N", 0.3333, 0.6667, 0.5312], ["N", 0.3333, 0.1667, 0.5312], ["N", 0.5, 0.5, 0.5312], ["N", 0.6667, 0.8333, 0.5312], ["N", 0.5, 0.0, 0.5312], ["N", 0.6667, 0.3333, 0.5312], ["N", 0.8333, 0.6667, 0.5312], ["N", 0.8333, 0.1667, 0.5312], ["Ga", 0.0, 0.5, 0.4893], ["Ga", 0.1667, 0.8333, 0.4893], ["Ga", 0.0, 0.0, 0.4893], ["Ga", 0.1667, 0.3333, 0.4893], ["Ga", 0.3333, 0.6667, 0.4893], ["Ga", 0.3333, 0.1667, 0.4893], ["Ga", 0.5, 0.5, 0.4893], ["Ga", 0.6667, 0.8333, 0.4893], ["Ga", 0.5, 0.0, 0.4893], ["Ga", 0.6667, 0.3333, 0.4893], ["Ga", 0.8333, 0.6667, 0.4893], ["Ga", 0.8333, 0.1667, 0.4893], ["N", 0.1667, 0.6667, 0.4756], ["N", 0.3333, 1.0, 0.4756], ["N", 0.1667, 0.1667, 0.4756], ["N", 0.3333, 0.5, 0.4756], ["N", 0.5, 0.8333, 0.4756], ["N", 0.5, 0.3333, 0.4756], ["N", 0.6667, 0.6667, 0.4756], ["N", 0.8333, 1.0, 0.4756], ["N", 0.6667, 0.1667, 0.4756], ["N", 0.8333, 0.5, 0.4756], ["N", 0.0, 0.8333, 0.4756], ["N", 1.0, 0.3333, 0.4756], ["Ga", 0.1667, 0.6667, 0.4337], ["Ga", 0.3333, 1.0, 0.4337], ["Ga", 0.1667, 0.1667, 0.4337], ["Ga", 0.3333, 0.5, 0.4337], ["Ga", 0.5, 0.8333, 0.4337], ["Ga", 0.5, 0.3333, 0.4337], ["Ga", 0.6667, 0.6667, 0.4337], ["Ga", 0.8333, 1.0, 0.4337], ["Ga", 0.6667, 0.1667, 0.4337], ["Ga", 0.8333, 0.5, 0.4337], ["Ga", 0.0, 0.8333, 0.4337], ["Ga", 1.0, 0.3333, 0.4337], ["N", 0.0, 0.5, 0.42], ["N", 0.1667, 0.8333, 0.42], ["N", 0.0, 0.0, 0.42], ["N", 0.1667, 0.3333, 0.42], ["N", 0.3333, 0.6667, 0.42], ["N", 0.3333, 0.1667, 0.42], ["N", 0.5, 0.5, 0.42], ["N", 0.6667, 0.8333, 0.42], ["N", 0.5, 0.0, 0.42], ["N", 0.6667, 0.3333, 0.42], ["N", 0.8333, 0.6667, 0.42], ["N", 0.8333, 0.1667, 0.42], ["Ga", 0.0, 0.5, 0.3781], ["Ga", 0.1667, 0.8333, 0.3781], ["Ga", 0.0, 0.0, 0.3781], ["Ga", 0.1667, 0.3333, 0.3781], ["Ga", 0.3333, 0.6667, 0.3781], ["Ga", 0.3333, 0.1667, 0.3781], ["Ga", 0.5, 0.5, 0.3781], ["Ga", 0.6667, 0.8333, 0.3781], ["Ga", 0.5, 0.0, 0.3781], ["Ga", 0.6667, 0.3333, 0.3781], ["Ga", 0.8333, 0.6667, 0.3781], ["Ga", 0.8333, 0.1667, 0.3781], ["N", 0.1667, 0.6667, 0.3644], ["N", 0.3333, 1.0, 0.3644], ["N", 0.1667, 0.1667, 0.3644], ["N", 0.3333, 0.5, 0.3644], ["N", 0.5, 0.8333, 0.3644], ["N", 0.5, 0.3333, 0.3644], ["N", 0.6667, 0.6667, 0.3644], ["N", 0.8333, 1.0, 0.3644], ["N", 0.6667, 0.1667, 0.3644], ["N", 0.8333, 0.5, 0.3644], ["N", 0.0, 0.8333, 0.3644], ["N", 1.0, 0.3333, 0.3644], ["H", 0.3333, 1.0, 0.3426], ["H", 0.1667, 0.1667, 0.3426], ["H", 0.3333, 0.5, 0.3426], ["H", 0.5, 0.8333, 0.3426], ["H", 0.6667, 0.6667, 0.3426], ["H", 0.6667, 0.1667, 0.3426], ["H", 0.8333, 0.5, 0.3426], ["H", 0.0, 0.8333, 0.3426], ["H", 1.0, 0.3333, 0.3426], ["Ga", 0.9943, 0.4914, 0.0028], ["Ga", 0.1668, 0.8204, 0.0015], ["Ga", 0.0134, 0.0034, 0.0003], ["Ga", 0.1637, 0.3312, 0.0012], ["Ga", 0.3349, 0.6615, 0.9981], ["Ga", 0.3112, 0.1493, 0.9978], ["Ga", 0.5039, 0.4984, 0.9971], ["Ga", 0.6714, 0.8304, 0.0015], ["Ga", 0.5056, 0.9952, 0.9977], ["Ga", 0.6608, 0.3251, 0.9973], ["Ga", 0.8413, 0.6696, 0.0007], ["Ga", 0.8389, 0.1654, 0.0021], ["N", 0.1682, 0.6583, 0.0151], ["N", 0.3356, 0.9943, 0.0107], ["N", 0.1693, 0.1702, 0.0166], ["N", 0.3379, 0.4974, 0.0123], ["N", 0.5017, 0.8286, 0.0131], ["N", 0.4908, 0.3222, 0.0096], ["N", 0.6691, 0.6625, 0.0135], ["N", 0.8404, 0.9973, 0.0135], ["N", 0.6662, 0.1627, 0.0134], ["N", 0.8249, 0.4949, 0.0134], ["N", 0.0065, 0.8319, 0.015], ["N", 0.9989, 0.3295, 0.0163], ["Ga", 0.1674, 0.6655, 0.0561], ["Ga", 0.3342, 0.9999, 0.0546], ["Ga", 0.1675, 0.1674, 0.0568], ["Ga", 0.3342, 0.4999, 0.0547], ["Ga", 0.4995, 0.8325, 0.0551], ["Ga", 0.4986, 0.3319, 0.0538], ["Ga", 0.6667, 0.6656, 0.0554], ["Ga", 0.835, 1.0, 0.0556], ["Ga", 0.6663, 0.1665, 0.0551], ["Ga", 0.8316, 0.4991, 0.0554], ["Ga", 0.0007, 0.8333, 0.0561], ["Ga", 0.0002, 0.3328, 0.0569], ["N", 0.0, 0.5, 0.0693], ["N", 0.1667, 0.8333, 0.0693], ["N", 0.0, 0.0, 0.0693], ["N", 0.1667, 0.3333, 0.0693], ["N", 0.3333, 0.6667, 0.0693], ["N", 0.3333, 0.1667, 0.0693], ["N", 0.5, 0.5, 0.0693], ["N", 0.6667, 0.8333, 0.0693], ["N", 0.5, 0.0, 0.0693], ["N", 0.6667, 0.3333, 0.0693], ["N", 0.8333, 0.6667, 0.0693], ["N", 0.8333, 0.1667, 0.0693], ["Ga", 0.0, 0.5, 0.1112], ["Ga", 0.1667, 0.8333, 0.1112], ["Ga", 0.0, 0.0, 0.1112], ["Ga", 0.1667, 0.3333, 0.1112], ["Ga", 0.3333, 0.6667, 0.1112], ["Ga", 0.3333, 0.1667, 0.1112], ["Ga", 0.5, 0.5, 0.1112], ["Ga", 0.6667, 0.8333, 0.1112], ["Ga", 0.5, 0.0, 0.1112], ["Ga", 0.6667, 0.3333, 0.1112], ["Ga", 0.8333, 0.6667, 0.1112], ["Ga", 0.8333, 0.1667, 0.1112], ["N", 0.1667, 0.6667, 0.1249], ["N", 0.3333, 1.0, 0.1249], ["N", 0.1667, 0.1667, 0.1249], ["N", 0.3333, 0.5, 0.1249], ["N", 0.5, 0.8333, 0.1249], ["N", 0.5, 0.3333, 0.1249], ["N", 0.6667, 0.6667, 0.1249], ["N", 0.8333, 1.0, 0.1249], ["N", 0.6667, 0.1667, 0.1249], ["N", 0.8333, 0.5, 0.1249], ["N", 0.0, 0.8333, 0.1249], ["N", 1.0, 0.3333, 0.1249], ["Ga", 0.1667, 0.6667, 0.1667], ["Ga", 0.3333, 1.0, 0.1667], ["Ga", 0.1667, 0.1667, 0.1667], ["Ga", 0.3333, 0.5, 0.1667], ["Ga", 0.5, 0.8333, 0.1667], ["Ga", 0.5, 0.3333, 0.1667], ["Ga", 0.6667, 0.6667, 0.1667], ["Ga", 0.8333, 1.0, 0.1667], ["Ga", 0.6667, 0.1667, 0.1667], ["Ga", 0.8333, 0.5, 0.1667], ["Ga", 0.0, 0.8333, 0.1667], ["Ga", 1.0, 0.3333, 0.1667], ["N", 0.0, 0.5, 0.1804], ["N", 0.1667, 0.8333, 0.1804], ["N", 0.0, 0.0, 0.1804], ["N", 0.1667, 0.3333, 0.1804], ["N", 0.3333, 0.6667, 0.1804], ["N", 0.3333, 0.1667, 0.1804], ["N", 0.5, 0.5, 0.1804], ["N", 0.6667, 0.8333, 0.1804], ["N", 0.5, 0.0, 0.1804], ["N", 0.6667, 0.3333, 0.1804], ["N", 0.8333, 0.6667, 0.1804], ["N", 0.8333, 0.1667, 0.1804], ["Ga", 0.0, 0.5, 0.2223], ["Ga", 0.1667, 0.8333, 0.2223], ["Ga", 0.0, 0.0, 0.2223], ["Ga", 0.1667, 0.3333, 0.2223], ["Ga", 0.3333, 0.6667, 0.2223], ["Ga", 0.3333, 0.1667, 0.2223], ["Ga", 0.5, 0.5, 0.2223], ["Ga", 0.6667, 0.8333, 0.2223], ["Ga", 0.5, 0.0, 0.2223], ["Ga", 0.6667, 0.3333, 0.2223], ["Ga", 0.8333, 0.6667, 0.2223], ["Ga", 0.8333, 0.1667, 0.2223], ["N", 0.1667, 0.6667, 0.236], ["N", 0.3333, 1.0, 0.236], ["N", 0.1667, 0.1667, 0.236], ["N", 0.3333, 0.5, 0.236], ["N", 0.5, 0.8333, 0.236], ["N", 0.5, 0.3333, 0.236], ["N", 0.6667, 0.6667, 0.236], ["N", 0.8333, 1.0, 0.236], ["N", 0.6667, 0.1667, 0.236], ["N", 0.8333, 0.5, 0.236], ["N", 0.0, 0.8333, 0.236], ["N", 1.0, 0.3333, 0.236], ["H", 0.3333, 1.0, 0.2579], ["H", 0.1667, 0.1667, 0.2579], ["H", 0.3333, 0.5, 0.2579], ["H", 0.5, 0.8333, 0.2579], ["H", 0.6667, 0.6667, 0.2579], ["H", 0.6667, 0.1667, 0.2579], ["H", 0.8333, 0.5, 0.2579], ["H", 0.0, 0.8333, 0.2579], ["H", 1.0, 0.3333, 0.2579], ["O", 0.6372, 0.7898, 0.8714], ["O", 0.2566, 0.5584, 0.7396], ["N", 0.6832, 0.4886, 0.7328], ["O", 0.6553, 0.2387, 0.7965], ["Si", 0.5982, 0.5745, 0.8298], ["O", 0.454, 0.4961, 0.7259], ["Si", 0.9645, 0.6763, 0.6604], ["N", 0.9856, 0.4742, 0.9633], ["O", 0.2146, 0.0579, 0.8792], ["O", 0.5677, 0.9303, 0.6596], ["Al", 0.5803, 0.295, 0.8221], ["O", 0.0043, 0.3043, 0.6873], ["O", 0.4727, 0.0495, 0.7613], ["O", 0.4982, 0.3384, 0.6871], ["Al", 0.04, 0.4958, 0.8817], ["Si", 0.2924, 0.4623, 0.7197], ["Si", 0.2522, 0.5369, 0.7752], ["O", 0.9289, 0.5655, 0.8789], ["Si", 0.3367, 0.6451, 0.9242], ["O", 0.381, 0.6743, 0.6437], ["O", 0.8031, 0.3398, 0.9133], ["O", 0.6955, 0.8433, 0.961], ["Al", 0.8265, 0.4804, 0.7111], ["O", 0.7726, 0.0908, 0.8507], ["N", 0.3996, 0.5527, 0.9079], ["Al", 0.6351, 0.6392, 0.7212], ["O", 0.6928, 0.3686, 0.8511], ["Al", 0.7019, 0.9963, 0.9472], ["O", 0.4255, 0.8002, 0.9102], ["O", 0.3081, 0.7988, 0.6835], ["O", 0.283, 0.4045, 0.7792], ["O", 0.1829, 0.5905, 0.8589], ["Al", 0.0458, 0.8529, 0.9479], ["O", 0.0006, 0.9371, 0.7311], ["N", 0.0609, 0.802, 0.6863], ["O", 0.7443, 0.7019, 0.9101], ["O", 0.0507, 0.8664, 0.91], ["Si", 0.2389, 0.8938, 0.6936], ["O", 0.1517, 0.5874, 0.9157], ["O", 0.121, 0.9743, 0.6293], ["N", 0.1215, 0.0291, 0.9657], ["Al", 0.709, 0.7005, 0.9458], ["Si", 0.0151, 0.0502, 0.8071], ["O", 0.1046, 0.5112, 0.7872], ["O", 0.5679, 0.4412, 0.8109], ["Si", 0.6397, 0.2949, 0.9197], ["O", 0.9866, 0.3282, 0.8688], ["O", 0.1958, 0.3005, 0.7295], ["O", 0.3238, 0.2776, 0.9426], ["O", 0.3547, 0.8862, 0.6287], ["Al", 0.7417, 0.9769, 0.8777], ["O", 0.6748, 0.305, 0.9577], ["Al", 0.4949, 0.786, 0.8121], ["O", 0.0517, 0.6656, 0.633], ["O", 0.8038, 0.6703, 0.7825], ["O", 0.5769, 0.6705, 0.6842], ["O", 0.4244, 0.7707, 0.8477], ["Si", 0.9606, 0.7968, 0.7151], ["Si", 0.4041, 0.8312, 0.6559], ["O", 0.234, 0.8111, 0.8219], ["O", 0.8045, 0.739, 0.7004], ["O", 0.9042, 0.1411, 0.7346], ["O", 0.4636, 0.547, 0.8474], ["Si", 0.3267, 0.0429, 0.7532], ["Si", 0.7452, 0.7806, 0.7814], ["Al", 0.4533, 0.6555, 0.8732], ["Al", 0.2165, 0.0927, 0.6567], ["Al", 0.4955, 0.3537, 0.7254], ["O", 0.7389, 0.1227, 0.6932], ["O", 0.9047, 0.3084, 0.814], ["O", 0.2655, 0.9338, 0.7263], ["Al", 0.7627, 0.7856, 0.666], ["O", 0.0136, 0.1622, 0.8289], ["O", 0.3756, 0.6721, 0.7887], ["O", 0.2125, 0.9666, 0.777], ["O", 0.1085, 0.2748, 0.9649], ["O", 0.061, 0.1325, 0.9174], ["Al", 0.4626, 0.9689, 0.9238], ["N", 0.292, 0.6433, 0.9592], ["O", 0.8732, 0.5313, 0.6764], ["O", 0.1022, 0.1413, 0.7756], ["N", 0.8704, 0.9462, 0.7865], ["O", 0.5648, 0.9574, 0.8026], ["O", 0.8686, 0.7326, 0.9618], ["Al", 0.0497, 0.0186, 0.8914], ["Si", 0.2175, 0.9344, 0.8969], ["Si", 0.7358, 0.0441, 0.6644], ["O", 0.4771, 0.4822, 0.6405], ["O", 0.2766, 0.465, 0.685], ["O", 0.8608, 0.4668, 0.7734], ["Si", 0.1376, 0.3283, 0.6694], ["O", 0.1487, 0.19, 0.6693], ["Si", 0.1549, 0.1818, 0.9461], ["O", 0.9359, 0.6579, 0.7344], ["O", 0.5555, 0.5449, 0.9579], ["O", 0.6411, 0.3669, 0.6381], ["O", 0.3091, 0.0348, 0.6757], ["Si", 0.8245, 0.5266, 0.8523], ["O", 0.4246, 0.1034, 0.8169], ["O", 0.6359, 0.7483, 0.6358], ["O", 0.8535, 0.3514, 0.7224], ["O", 0.823, 0.1598, 0.9621], ["O", 0.5452, 0.1368, 0.9099], ["O", 0.6738, 0.7552, 0.75], ["N", 0.362, 0.2155, 0.7487], ["Si", 0.4981, 0.6304, 0.6538], ["Si", 0.5359, 0.0797, 0.7938], ["Si", 0.9501, 0.4586, 0.8006], ["O", 0.7046, 0.0034, 0.9114], ["Si", 0.918, 0.2273, 0.8417], ["O", 0.2972, 0.9532, 0.9265], ["Al", 0.4533, 0.434, 0.9265], ["O", 0.8823, 0.9234, 0.8758], ["O", 0.8513, 0.7147, 0.6435], ["O", 0.2532, 0.8427, 0.8762], ["Si", 0.8091, 0.5644, 0.7601], ["Si", 0.245, 0.2659, 0.7603], ["O", 0.1216, 0.7548, 0.9615], ["N", 0.7506, 0.6378, 0.8512], ["O", 0.3669, 0.2198, 0.6366], ["O", 0.5373, 0.9784, 0.9587], ["Al", 0.2369, 0.9654, 0.8134], ["Al", 0.8468, 0.3211, 0.9478], ["O", 0.7917, 0.152, 0.6382], ["Si", 0.5031, 0.3458, 0.6533], ["Si", 0.2636, 0.7513, 0.8503], ["Al", 0.9485, 0.034, 0.752], ["O", 0.6263, 0.7198, 0.8084], ["O", 0.0971, 0.987, 0.8235], ["O", 0.9266, 0.5526, 0.8242], ["O", 0.5769, 0.3941, 0.9128], ["Si", 0.7618, 0.7499, 0.8776], ["O", 0.821, 0.961, 0.6663], ["Si", 0.1265, 0.6096, 0.9506], ["Si", 0.879, 0.2302, 0.711], ["O", 0.1444, 0.3845, 0.6372]]}, "structure_after_r2scan": {"lattice_angstrom": [[9.567, 5.524, 0.0], [-9.567, 5.524, 0.0], [0.0, 0.0, 46.726]], "sites_fractional": [["Ga", 0.0075, 0.5194, 0.6015], ["Ga", 0.1662, 0.8406, 0.6058], ["Ga", 0.0141, 0.9975, 0.6005], ["Ga", 0.1596, 0.3391, 0.6011], ["Ga", 0.3367, 0.6715, 0.599], ["Ga", 0.3327, 0.1729, 0.5976], ["Ga", 0.4994, 0.4989, 0.5971], ["Ga", 0.6689, 0.8297, 0.5991], ["Ga", 0.4843, 0.9935, 0.5983], ["Ga", 0.664, 0.3347, 0.6008], ["Ga", 0.8353, 0.6712, 0.6019], ["Ga", 0.8292, 0.1673, 0.6014], ["N", 0.1753, 0.6747, 0.5864], ["N", 0.3262, 0.0054, 0.5851], ["N", 0.1655, 0.1766, 0.5867], ["N", 0.3333, 0.5029, 0.587], ["N", 0.5056, 0.8355, 0.5864], ["N", 0.501, 0.3366, 0.5847], ["N", 0.6684, 0.6632, 0.5857], ["N", 0.8397, 0.9997, 0.5892], ["N", 0.6577, 0.1636, 0.5877], ["N", 0.8332, 0.5026, 0.5885], ["N", 0.9974, 0.8265, 0.5856], ["N", 0.9928, 0.3403, 0.5877], ["Ga", 0.1674, 0.6683, 0.5451], ["Ga", 0.3309, 0.9995, 0.5444], ["Ga", 0.1661, 0.1681, 0.5449], ["Ga", 0.3326, 0.5001, 0.5447], ["Ga", 0.5007, 0.8336, 0.5444], ["Ga", 0.5004, 0.3333, 0.5438], ["Ga", 0.6683, 0.6662, 0.5443], ["Ga", 0.8353, 0.0004, 0.5459], ["Ga", 0.6652, 0.1665, 0.5454], ["Ga", 0.8337, 0.501, 0.5458], ["Ga", 0.0002, 0.8318, 0.545], ["Ga", 0.9987, 0.3348, 0.5457], ["N", 0.0, 0.5, 0.5312], ["N", 0.1667, 0.8333, 0.5312], ["N", 0.0, 0.0, 0.5312], ["N", 0.1667, 0.3333, 0.5312], ["N", 0.3333, 0.6667, 0.5312], ["N", 0.3333, 0.1667, 0.5312], ["N", 0.5, 0.5, 0.5312], ["N", 0.6667, 0.8333, 0.5312], ["N", 0.5, 0.0, 0.5312], ["N", 0.6667, 0.3333, 0.5312], ["N", 0.8333, 0.6667, 0.5312], ["N", 0.8333, 0.1667, 0.5312], ["Ga", 0.0, 0.5, 0.4893], ["Ga", 0.1667, 0.8333, 0.4893], ["Ga", 0.0, 0.0, 0.4893], ["Ga", 0.1667, 0.3333, 0.4893], ["Ga", 0.3333, 0.6667, 0.4893], ["Ga", 0.3333, 0.1667, 0.4893], ["Ga", 0.5, 0.5, 0.4893], ["Ga", 0.6667, 0.8333, 0.4893], ["Ga", 0.5, 0.0, 0.4893], ["Ga", 0.6667, 0.3333, 0.4893], ["Ga", 0.8333, 0.6667, 0.4893], ["Ga", 0.8333, 0.1667, 0.4893], ["N", 0.1667, 0.6667, 0.4756], ["N", 0.3333, 1.0, 0.4756], ["N", 0.1667, 0.1667, 0.4756], ["N", 0.3333, 0.5, 0.4756], ["N", 0.5, 0.8333, 0.4756], ["N", 0.5, 0.3333, 0.4756], ["N", 0.6667, 0.6667, 0.4756], ["N", 0.8333, 1.0, 0.4756], ["N", 0.6667, 0.1667, 0.4756], ["N", 0.8333, 0.5, 0.4756], ["N", 0.0, 0.8333, 0.4756], ["N", 1.0, 0.3333, 0.4756], ["Ga", 0.1667, 0.6667, 0.4337], ["Ga", 0.3333, 1.0, 0.4337], ["Ga", 0.1667, 0.1667, 0.4337], ["Ga", 0.3333, 0.5, 0.4337], ["Ga", 0.5, 0.8333, 0.4337], ["Ga", 0.5, 0.3333, 0.4337], ["Ga", 0.6667, 0.6667, 0.4337], ["Ga", 0.8333, 1.0, 0.4337], ["Ga", 0.6667, 0.1667, 0.4337], ["Ga", 0.8333, 0.5, 0.4337], ["Ga", 0.0, 0.8333, 0.4337], ["Ga", 1.0, 0.3333, 0.4337], ["N", 0.0, 0.5, 0.42], ["N", 0.1667, 0.8333, 0.42], ["N", 0.0, 0.0, 0.42], ["N", 0.1667, 0.3333, 0.42], ["N", 0.3333, 0.6667, 0.42], ["N", 0.3333, 0.1667, 0.42], ["N", 0.5, 0.5, 0.42], ["N", 0.6667, 0.8333, 0.42], ["N", 0.5, 0.0, 0.42], ["N", 0.6667, 0.3333, 0.42], ["N", 0.8333, 0.6667, 0.42], ["N", 0.8333, 0.1667, 0.42], ["Ga", 0.0, 0.5, 0.3781], ["Ga", 0.1667, 0.8333, 0.3781], ["Ga", 0.0, 0.0, 0.3781], ["Ga", 0.1667, 0.3333, 0.3781], ["Ga", 0.3333, 0.6667, 0.3781], ["Ga", 0.3333, 0.1667, 0.3781], ["Ga", 0.5, 0.5, 0.3781], ["Ga", 0.6667, 0.8333, 0.3781], ["Ga", 0.5, 0.0, 0.3781], ["Ga", 0.6667, 0.3333, 0.3781], ["Ga", 0.8333, 0.6667, 0.3781], ["Ga", 0.8333, 0.1667, 0.3781], ["N", 0.1667, 0.6667, 0.3644], ["N", 0.3333, 1.0, 0.3644], ["N", 0.1667, 0.1667, 0.3644], ["N", 0.3333, 0.5, 0.3644], ["N", 0.5, 0.8333, 0.3644], ["N", 0.5, 0.3333, 0.3644], ["N", 0.6667, 0.6667, 0.3644], ["N", 0.8333, 1.0, 0.3644], ["N", 0.6667, 0.1667, 0.3644], ["N", 0.8333, 0.5, 0.3644], ["N", 0.0, 0.8333, 0.3644], ["N", 1.0, 0.3333, 0.3644], ["H", 0.3333, 1.0, 0.3426], ["H", 0.1667, 0.1667, 0.3426], ["H", 0.3333, 0.5, 0.3426], ["H", 0.5, 0.8333, 0.3426], ["H", 0.6667, 0.6667, 0.3426], ["H", 0.6667, 0.1667, 0.3426], ["H", 0.8333, 0.5, 0.3426], ["H", 0.0, 0.8333, 0.3426], ["H", 1.0, 0.3333, 0.3426], ["Ga", 0.9936, 0.4928, 0.0025], ["Ga", 0.1653, 0.8218, 0.0013], ["Ga", 0.0123, 0.0041, 0.0002], ["Ga", 0.1627, 0.3318, 0.0014], ["Ga", 0.3331, 0.6626, 0.9982], ["Ga", 0.3138, 0.1535, 0.9981], ["Ga", 0.5031, 0.5004, 0.9973], ["Ga", 0.6705, 0.8321, 0.0014], ["Ga", 0.5048, 0.9967, 0.9979], ["Ga", 0.6606, 0.3267, 0.9976], ["Ga", 0.84, 0.6707, 0.0007], ["Ga", 0.8387, 0.1674, 0.0018], ["N", 0.167, 0.66, 0.0151], ["N", 0.3346, 0.9957, 0.0107], ["N", 0.169, 0.1705, 0.0166], ["N", 0.3369, 0.4984, 0.0124], ["N", 0.5008, 0.8298, 0.0131], ["N", 0.4916, 0.3251, 0.0101], ["N", 0.6686, 0.6644, 0.0136], ["N", 0.8398, 0.9992, 0.0134], ["N", 0.6659, 0.1642, 0.0135], ["N", 0.8245, 0.4964, 0.0135], ["N", 0.0056, 0.8329, 0.015], ["N", 0.9983, 0.3311, 0.0163], ["Ga", 0.1672, 0.6657, 0.056], ["Ga", 0.3341, 0.0, 0.0545], ["Ga", 0.1673, 0.1674, 0.0567], ["Ga", 0.3341, 0.5, 0.0546], ["Ga", 0.4994, 0.8326, 0.055], ["Ga", 0.4987, 0.3323, 0.0538], ["Ga", 0.6667, 0.6659, 0.0554], ["Ga", 0.835, 0.0003, 0.0554], ["Ga", 0.6663, 0.1666, 0.0551], ["Ga", 0.8314, 0.4994, 0.0553], ["Ga", 0.0006, 0.8335, 0.056], ["Ga", 0.0, 0.3329, 0.0568], ["N", 0.0, 0.5, 0.0693], ["N", 0.1667, 0.8333, 0.0693], ["N", 0.0, 0.0, 0.0693], ["N", 0.1667, 0.3333, 0.0693], ["N", 0.3333, 0.6667, 0.0693], ["N", 0.3333, 0.1667, 0.0693], ["N", 0.5, 0.5, 0.0693], ["N", 0.6667, 0.8333, 0.0693], ["N", 0.5, 0.0, 0.0693], ["N", 0.6667, 0.3333, 0.0693], ["N", 0.8333, 0.6667, 0.0693], ["N", 0.8333, 0.1667, 0.0693], ["Ga", 0.0, 0.5, 0.1112], ["Ga", 0.1667, 0.8333, 0.1112], ["Ga", 0.0, 0.0, 0.1112], ["Ga", 0.1667, 0.3333, 0.1112], ["Ga", 0.3333, 0.6667, 0.1112], ["Ga", 0.3333, 0.1667, 0.1112], ["Ga", 0.5, 0.5, 0.1112], ["Ga", 0.6667, 0.8333, 0.1112], ["Ga", 0.5, 0.0, 0.1112], ["Ga", 0.6667, 0.3333, 0.1112], ["Ga", 0.8333, 0.6667, 0.1112], ["Ga", 0.8333, 0.1667, 0.1112], ["N", 0.1667, 0.6667, 0.1249], ["N", 0.3333, 1.0, 0.1249], ["N", 0.1667, 0.1667, 0.1249], ["N", 0.3333, 0.5, 0.1249], ["N", 0.5, 0.8333, 0.1249], ["N", 0.5, 0.3333, 0.1249], ["N", 0.6667, 0.6667, 0.1249], ["N", 0.8333, 1.0, 0.1249], ["N", 0.6667, 0.1667, 0.1249], ["N", 0.8333, 0.5, 0.1249], ["N", 0.0, 0.8333, 0.1249], ["N", 1.0, 0.3333, 0.1249], ["Ga", 0.1667, 0.6667, 0.1667], ["Ga", 0.3333, 1.0, 0.1667], ["Ga", 0.1667, 0.1667, 0.1667], ["Ga", 0.3333, 0.5, 0.1667], ["Ga", 0.5, 0.8333, 0.1667], ["Ga", 0.5, 0.3333, 0.1667], ["Ga", 0.6667, 0.6667, 0.1667], ["Ga", 0.8333, 1.0, 0.1667], ["Ga", 0.6667, 0.1667, 0.1667], ["Ga", 0.8333, 0.5, 0.1667], ["Ga", 0.0, 0.8333, 0.1667], ["Ga", 1.0, 0.3333, 0.1667], ["N", 0.0, 0.5, 0.1804], ["N", 0.1667, 0.8333, 0.1804], ["N", 0.0, 0.0, 0.1804], ["N", 0.1667, 0.3333, 0.1804], ["N", 0.3333, 0.6667, 0.1804], ["N", 0.3333, 0.1667, 0.1804], ["N", 0.5, 0.5, 0.1804], ["N", 0.6667, 0.8333, 0.1804], ["N", 0.5, 0.0, 0.1804], ["N", 0.6667, 0.3333, 0.1804], ["N", 0.8333, 0.6667, 0.1804], ["N", 0.8333, 0.1667, 0.1804], ["Ga", 0.0, 0.5, 0.2223], ["Ga", 0.1667, 0.8333, 0.2223], ["Ga", 0.0, 0.0, 0.2223], ["Ga", 0.1667, 0.3333, 0.2223], ["Ga", 0.3333, 0.6667, 0.2223], ["Ga", 0.3333, 0.1667, 0.2223], ["Ga", 0.5, 0.5, 0.2223], ["Ga", 0.6667, 0.8333, 0.2223], ["Ga", 0.5, 0.0, 0.2223], ["Ga", 0.6667, 0.3333, 0.2223], ["Ga", 0.8333, 0.6667, 0.2223], ["Ga", 0.8333, 0.1667, 0.2223], ["N", 0.1667, 0.6667, 0.236], ["N", 0.3333, 1.0, 0.236], ["N", 0.1667, 0.1667, 0.236], ["N", 0.3333, 0.5, 0.236], ["N", 0.5, 0.8333, 0.236], ["N", 0.5, 0.3333, 0.236], ["N", 0.6667, 0.6667, 0.236], ["N", 0.8333, 1.0, 0.236], ["N", 0.6667, 0.1667, 0.236], ["N", 0.8333, 0.5, 0.236], ["N", 0.0, 0.8333, 0.236], ["N", 1.0, 0.3333, 0.236], ["H", 0.3333, 1.0, 0.2579], ["H", 0.1667, 0.1667, 0.2579], ["H", 0.3333, 0.5, 0.2579], ["H", 0.5, 0.8333, 0.2579], ["H", 0.6667, 0.6667, 0.2579], ["H", 0.6667, 0.1667, 0.2579], ["H", 0.8333, 0.5, 0.2579], ["H", 0.0, 0.8333, 0.2579], ["H", 1.0, 0.3333, 0.2579], ["O", 0.6372, 0.7939, 0.8722], ["O", 0.2606, 0.5655, 0.7402], ["N", 0.6857, 0.4934, 0.7336], ["O", 0.6603, 0.2466, 0.7961], ["Si", 0.6006, 0.5806, 0.8303], ["O", 0.4572, 0.5017, 0.7263], ["Si", 0.9655, 0.6795, 0.661], ["N", 0.9823, 0.4751, 0.9631], ["O", 0.2185, 0.0675, 0.8804], ["O", 0.5688, 0.9352, 0.6589], ["Al", 0.5864, 0.303, 0.822], ["O", 0.0031, 0.3022, 0.6878], ["O", 0.475, 0.055, 0.7616], ["O", 0.4996, 0.3418, 0.6876], ["Al", 0.0464, 0.506, 0.8814], ["Si", 0.2951, 0.4677, 0.7205], ["Si", 0.2576, 0.5451, 0.7759], ["O", 0.9328, 0.5724, 0.8791], ["Si", 0.335, 0.6478, 0.9243], ["O", 0.3817, 0.6762, 0.6442], ["O", 0.7965, 0.3425, 0.9131], ["O", 0.6939, 0.846, 0.9611], ["Al", 0.8296, 0.4849, 0.712], ["O", 0.7749, 0.1004, 0.8518], ["N", 0.3981, 0.5559, 0.9081], ["Al", 0.6387, 0.6445, 0.7222], ["O", 0.6971, 0.3748, 0.8512], ["Al", 0.6987, 0.998, 0.9471], ["O", 0.4232, 0.8033, 0.9107], ["O", 0.3109, 0.8013, 0.6841], ["O", 0.2879, 0.4123, 0.7798], ["O", 0.1928, 0.6018, 0.8596], ["Al", 0.0417, 0.8531, 0.9475], ["O", 0.0026, 0.941, 0.7317], ["N", 0.0635, 0.8064, 0.6866], ["O", 0.7478, 0.7088, 0.9105], ["O", 0.0502, 0.8713, 0.9097], ["Si", 0.242, 0.8973, 0.694], ["O", 0.1506, 0.5895, 0.9158], ["O", 0.1219, 0.9768, 0.6298], ["N", 0.115, 0.0283, 0.9654], ["Al", 0.7065, 0.7026, 0.9457], ["Si", 0.019, 0.057, 0.8081], ["O", 0.1104, 0.5186, 0.7881], ["O", 0.572, 0.4484, 0.8111], ["Si", 0.6344, 0.2979, 0.92], ["O", 0.9931, 0.3378, 0.8692], ["O", 0.1972, 0.3068, 0.7304], ["O", 0.3218, 0.2812, 0.9442], ["O", 0.3525, 0.8841, 0.6288], ["Al", 0.7408, 0.9818, 0.878], ["O", 0.6714, 0.3076, 0.958], ["Al", 0.5009, 0.795, 0.8125], ["O", 0.0509, 0.6664, 0.6335], ["O", 0.8079, 0.6764, 0.783], ["O", 0.5786, 0.6746, 0.6846], ["O", 0.4314, 0.7821, 0.8481], ["Si", 0.9629, 0.8015, 0.7154], ["Si", 0.4049, 0.8338, 0.6562], ["O", 0.2398, 0.8199, 0.8221], ["O", 0.8067, 0.744, 0.7007], ["O", 0.905, 0.1442, 0.7358], ["O", 0.4652, 0.5534, 0.8474], ["Si", 0.3296, 0.0496, 0.7537], ["Si", 0.7493, 0.7866, 0.7821], ["Al", 0.4521, 0.6589, 0.8734], ["Al", 0.2181, 0.0937, 0.6574], ["Al", 0.4985, 0.3586, 0.7261], ["O", 0.7381, 0.1188, 0.6942], ["O", 0.9085, 0.3163, 0.8148], ["O", 0.2682, 0.941, 0.7265], ["Al", 0.763, 0.7883, 0.6663], ["O", 0.0148, 0.1674, 0.8299], ["O", 0.3812, 0.6801, 0.7893], ["O", 0.2152, 0.9725, 0.7774], ["O", 0.1039, 0.274, 0.9655], ["O", 0.0611, 0.1384, 0.9174], ["Al", 0.4594, 0.971, 0.9241], ["N", 0.2885, 0.6443, 0.9594], ["O", 0.8734, 0.535, 0.6771], ["O", 0.1056, 0.1483, 0.7765], ["N", 0.8744, 0.9517, 0.7875], ["O", 0.5718, 0.966, 0.8027], ["O", 0.8652, 0.7333, 0.9621], ["Al", 0.0513, 0.0256, 0.8913], ["Si", 0.2185, 0.941, 0.8975], ["Si", 0.7372, 0.0477, 0.6645], ["O", 0.4783, 0.4842, 0.6411], ["O", 0.2759, 0.4677, 0.6858], ["O", 0.8674, 0.4745, 0.7737], ["Si", 0.1387, 0.3279, 0.6706], ["O", 0.1534, 0.1912, 0.6713], ["Si", 0.1518, 0.1828, 0.9465], ["O", 0.9381, 0.6622, 0.7345], ["O", 0.5525, 0.5483, 0.9583], ["O", 0.6406, 0.3682, 0.6383], ["O", 0.3139, 0.0353, 0.6751], ["Si", 0.8276, 0.5334, 0.8526], ["O", 0.4301, 0.1112, 0.817], ["O", 0.6354, 0.7488, 0.636], ["O", 0.8511, 0.3513, 0.7224], ["O", 0.8191, 0.1619, 0.962], ["O", 0.538, 0.1394, 0.9106], ["O", 0.6779, 0.7615, 0.7506], ["N", 0.3645, 0.2219, 0.7494], ["Si", 0.4985, 0.6321, 0.6544], ["Si", 0.5412, 0.0872, 0.7938], ["Si", 0.9555, 0.4665, 0.8012], ["O", 0.7004, 0.0069, 0.9115], ["Si", 0.9211, 0.235, 0.8425], ["O", 0.2934, 0.9537, 0.9274], ["Al", 0.4486, 0.4369, 0.9269], ["O", 0.8827, 0.9302, 0.8762], ["O", 0.8522, 0.7174, 0.6439], ["O", 0.2575, 0.8528, 0.8764], ["Si", 0.8126, 0.57, 0.7608], ["Si", 0.2481, 0.2724, 0.7611], ["O", 0.1173, 0.7552, 0.9617], ["N", 0.7525, 0.6436, 0.8517], ["O", 0.3667, 0.2219, 0.637], ["O", 0.5348, 0.9801, 0.959], ["Al", 0.2423, 0.9738, 0.8137], ["Al", 0.8424, 0.3228, 0.9473], ["O", 0.7937, 0.1593, 0.6389], ["Si", 0.5033, 0.3475, 0.6539], ["Si", 0.271, 0.7625, 0.8506], ["Al", 0.9522, 0.0385, 0.753], ["O", 0.6305, 0.7268, 0.809], ["O", 0.1037, 0.9965, 0.8244], ["O", 0.9311, 0.5608, 0.8245], ["O", 0.5726, 0.398, 0.9133], ["Si", 0.7633, 0.7561, 0.8779], ["O", 0.8222, 0.9641, 0.6653], ["Si", 0.1234, 0.611, 0.9505], ["Si", 0.878, 0.2298, 0.7118], ["O", 0.1442, 0.3796, 0.638]]}, "definitions": "The barrier for holes is the channel's valence edge less the insulator's, and that for electrons is the insulator's conduction edge less the channel's. By our own rule, the glass's valence edge passes over one filled level for every 20 anions, which in oxides usually puts it 0.2 to 0.7 eV under the highest, and with nitrogen can put it further. Its conduction edge passes over up to as many empty levels that are spread over fewer than ten atoms.", "run_times": ["r²SCAN and HSE06 on the channel's crystal (4 atoms): 11 s on 16 vCPUs (Intel Xeon).", "melt, quench and vibrations of the glass with PET-MAD, 6 runs (122 atoms): 3,260 to 3,949 s each on 4 vCPUs (AMD EPYC).", "r²SCAN relaxation of the glass in the DFT code, 6 runs (122 atoms): 110 to 464 s each on 16 vCPUs (AMD EPYC, Intel Xeon).", "levels of the glass in the DFT code, once with HSE06 and twice with dielectric-dependent PBE0, 6 runs (122 atoms): 209 to 330 s each on 16 vCPUs (AMD EPYC, Intel Xeon).", "melt and quench of the insulator on the channel with PET-MAD, 10 runs (304 atoms): 671 to 2,157 s each on 16 vCPUs (AMD EPYC, Intel Xeon).", "r²SCAN relaxation of the stack in the DFT code, 10 runs (394 atoms): 447 to 1,573 s each on 16 vCPUs (AMD EPYC, Intel Xeon)."]}